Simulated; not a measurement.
{"formula": "MgGaAl2", "space_group": "P4/mmm", "property": "relaxed structure and formation energy", "method": {"name": "r²SCAN", "program": "dft", "known_error": "On alloys and other crystals with few anions or none in our tests, it missed measured formation enthalpies by 0.05 eV per atom and volumes by 1.5% on average. Its competing phases and elements may have used any of our builds. Put on one zero, their energies agreed within 0.13 meV per atom in nine of ten, but about one magnetic run in fifty ended in another state."}, "notes": ["A learned potential took the relaxation's first steps, and DFT finished it. No distortion of lower symmetry was looked for, except any that an order of spins or orbitals brings, so the crystal may be unstable against one.", "The hull is built from a list of measured and predicted phases of these elements, in the same method. Most of those were relaxed by a learned potential and then loosely by DFT, which in a few left the potential's cell as it was.", "The states at the Fermi level are averaged over about 0.1 eV.", "The formation energy is relative to hcp Mg, α-Ga and fcc Al.", "Our list of phases has no other structure of this formula, so none was compared."], "structure": {"cell": {"a": 4.068, "c": 4.163}, "sites": [["Mg", "1a", 0, 0, 0], ["Ga", "1c", 0.5, 0.5, 0], ["Al", "2e", 0, 0.5, 0.5]], "relaxed_in": "r²SCAN", "before_relaxation": {"source": "a calculated one from the Alexandria database", "space_group": "P4/mmm", "cell": {"a": 4.113, "c": 4.232}, "sites": [["Mg", "1a", 0, 0, 0], ["Ga", "1c", 0.5, 0.5, 0], ["Al", "2e", 0, 0.5, 0.5]]}}, "values": {"formation_energy_eV_per_atom": -0.003, "energy_above_hull_meV_per_atom": 86, "cohesive_energy_eV_per_atom": 2.94, "band_gap_eV": 0.0, "states_at_fermi_level_per_eV_per_atom": 0.31, "unenhanced_sommerfeld_coefficient_mJ_per_K2_per_mol_of_atoms": 0.74, "density_g_per_cm3": 3.57, "volume_Å3_per_atom": 17.22, "magnetic_order": "none", "dimensions_of_bonding": 3, "is_polar": false, "nearest_neighbours_Å": {"Al–Al": 2.88, "Mg–Ga": 2.88}, "neighbours": {"Mg": "4 Ga at 2.88 Å and 8 Al at 2.91 Å [cuboctahedron]", "Ga": "4 Mg at 2.88 Å and 8 Al at 2.91 Å [cuboctahedron]", "Al": "4 Al at 2.88 Å, 4 Mg at 2.91 Å and 4 Ga at 2.91 Å [cuboctahedron]"}, "lowest_mixture_of_other_formulas": [{"formula": "MgGaAl", "space_group": "Pnma", "share_of_atoms": 0.75, "formation_energy_eV_per_atom": -0.119, "structure_is_from": "Alexandria"}, {"formula": "Al", "share_of_atoms": 0.25}], "energy_above_that_mixture_meV_per_atom": 86}, "notes_on_the_results": {"notes": ["No moments survive from a start with parallel spins."]}, "run_times": {"relaxation_and_ground_state": ["The learned potential PET-MAD, first guess at the structure, which DFT may not use (4 atoms): 11 s on 4 vCPUs (AMD EPYC).", "r²SCAN single point, 3 runs (4 atoms): from 5 s (432 k-points, light settings) to 8 s (432 k-points, spin-polarised, light settings) on 4 vCPUs (AMD EPYC), summing to 19 s.", "r²SCAN relaxation (4 atoms, 588 k-points, 7 steps): 12 s on 4 vCPUs (AMD EPYC).", "r²SCAN relaxation (4 atoms, 3,042 k-points, 6 steps): 13 s on 16 vCPUs (AMD EPYC).", "r²SCAN single point with band energies (4 atoms, 600 k-points, bands at 283 k-points): 8 s on 4 vCPUs (AMD EPYC).", "Together these used 6.8 vCPU-minutes."]}}